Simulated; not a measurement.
{"formula": "La2MgPt2Zn3", "space_group": "Cm", "property": "plasma frequency and Fermi velocity", "method": {"name": "r²SCAN", "program": "The DFT code and BoltzTraP2 26.3.1", "known_error": "In our tests on 28 metals, its plasma frequencies missed the measured ones by 13% in the median and were mostly too high, most of all in the magnets Fe and FeSn, at 1.7 and 2.6 times the measured."}, "notes": ["BoltzTraP2 interpolated the bands from 896 irreducible k-points. The sums over the Fermi surface are at 300 K, without spin–orbit coupling. The plasma frequency is Drude's, unscreened. All electrons are taken to have one mean free path λ, which isn't calculated. Correlations that make electrons heavier are left out."], "values": {"plasma_frequency_eV": 3.39, "rms_fermi_velocity_1e5_m_per_s": 4.6, "resistivity_times_mean_free_path_1e-16_ohm_m2": 21.1, "lowest_plasma_frequency_eV": 2.44, "highest_plasma_frequency_eV": 4.35, "resistivity_times_mean_free_path_along_best_axis_1e-16_ohm_m2": 13.8, "resistivity_times_mean_free_path_along_worst_axis_1e-16_ohm_m2": 35.6}, "structure": {"cell": {"a": 10.156, "b": 4.228, "c": 7.792, "beta": 90.8}, "sites": [["La", "2a", 0, 0, 0], ["La", "2a", 0.1301, 0, 0.522], ["Mg", "2a", 0.4068, 0, 0.3138], ["Pt", "2a", 0.2821, 0, 0.004], ["Pt", "2a", 0.8451, 0, 0.5169], ["Zn", "2a", 0.414, 0, 0.7075], ["Zn", "2a", 0.7148, 0, 0.2086], ["Zn", "2a", 0.7163, 0, 0.817]], "relaxed_in": "r²SCAN", "starting_structure": "a calculated one from the Open Quantum Materials Database"}, "ground_state": {"method": "r²SCAN", "program": "dft", "energy_above_hull_meV_per_atom": 24, "magnetic_order": "none"}, "notes_on_the_results": {"notes": ["The plasma frequency is 4.35 eV along b, 3.10 at 5° from c and 2.44 at 5° from the normal to the bc plane, with a root mean square of 3.39. On their own k-mesh, these sums have 0.43 states per eV and atom at the Fermi level.", "The resistivity times λ is 13.8 × 10⁻¹⁶ Ω m² along b, 24.2 at 8° from c and 35.6 at 8° from the normal to the bc plane, with a harmonic mean of 21.1."]}, "run_times": {"this_property": ["r²SCAN single point with band energies, 5 runs (8 atoms, 288 k-points): from 13 s (bands at 124 k-points) to 30 s (bands at 896 k-points) on 16 vCPUs (AMD EPYC), summing to 1.9 min.", "BoltzTraP2, band interpolation and Boltzmann transport, 3 runs (8 atoms): from 4 s (5 bands, 124 irreducible k-points) to 8 s (6 bands, 896 irreducible k-points) on 4 vCPUs (AMD EPYC), summing to 16 s.", "Together these used 32 vCPU-minutes."]}}